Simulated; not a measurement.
{"formula": "Fr3(B12H12)I", "space_group": "R-3m", "property": "refractive index and optical absorption", "method": {"name": "r²SCAN by independent particles, moved to HSE06's gap, without excitons, local fields, phonons or spin–orbit coupling", "program": "dft", "known_error": "In our tests on 54 crystals with direct gaps over 1.2 eV, it missed the refractive index measured below the gap by 3% on average, while Abbe numbers were about a quarter too high, and absorption near the edge was often only half the measured."}, "notes": ["If p, d or f levels of I form a band edge, spin–orbit coupling mixes them, which can shrink the spread between polarisations.", "The onsets rest on HSE06's gap, which is too narrow in such halides, and leave out excitons, which lower a real edge and so take back part of that error. In our tests on five, that gap lay from 1.5 eV under the measured edge of absorption to 0.3 above it.", "The remaining notes are on the crystal's structure and ground state.", "Nearly all the compounds of Fr from which the hull is built are copies of like elements' compounds, so a missing competing phase is likelier than usual.", "The gap in r²SCAN is typically 20 to 30% too narrow, by our tests.", "With spin–orbit coupling a gap in r²SCAN is usually too narrow, so it needn't be nearer the real one than the gap without."], "caution": "Some of these results are doubtful; see the notes after them.", "values": {"refractive_index_at_long_wavelengths": 1.78, "electronic_permittivity": 3.17, "refractive_index_at_589_nm": 1.81, "birefringence_at_long_wavelengths": 0.005, "birefringence_at_589_nm": 0.006, "abbe_number": 38, "onset_of_direct_absorption_at_1_per_μm_eV": 5.35, "onset_above_band_gap_eV": 0.07, "onset_of_direct_absorption_at_10_per_μm_eV": 6.31, "direct_absorption_at_589_nm_per_μm": 0, "efficiency_of_an_ideal_solar_cell_0.5_μm_thick_by_direct_absorption_percent": 0.0}, "structure": {"cell": {"a": 10.9, "c": 12.188}, "sites": [["Fr", "9d", 0.5, 0, 0.5], ["B", "18h", 0.0543, 0.9457, 0.3897], ["B", "18h", 0.088, 0.912, 0.5261], ["H", "18h", 0.0933, 0.9067, 0.312], ["H", "18h", 0.1504, 0.8496, 0.5451], ["I", "3a", 0, 0, 0]], "relaxed_in": "r²SCAN", "starting_structure": "a guess, made by putting other elements into another crystal's structure, with its cell estimated from like compounds, by learned potentials and a fit to DFT's volumes"}, "ground_state": {"method": "r²SCAN", "program": "dft", "energy_above_hull_meV_per_atom": 0, "magnetic_order": "none"}, "notes_on_the_results": {"notes": ["Every transition is moved up by 0.54 eV, which makes the least direct gap 5.28 eV, as in HSE06. That is also its band gap.", "The transition across r²SCAN's least direct gap, at Γ, is allowed: its Kane energy 2|p|²/m is 2.94 eV, as a mean over polarisations (3.5 across c and 1.8 along c). That is summed over the 3 transitions within about 0.03 eV of the lowest.", "Some polarisation reaches 1 per μm at 5.34 eV, and at 5.45 eV all of them do, a spread of 0.11 eV. By axis, it is first reached at 5.34 eV across c and 5.45 eV along c.", "Up to 12 eV, the mean ε₂, smoothed by 0.1 eV, has peaks of 8.7 at 8.0 eV and 4.0 at 9.6 eV.", "Spin–orbit coupling, which is left out, narrows the least direct gap by 0.28 eV, and may move the onsets by as much."]}, "run_times": {"this_property": ["HSE06 single point with band energies (28 atoms, 3×3×3 k-mesh, bands at 2 k-points): 15 s on 32 vCPUs (AMD EPYC).", "r²SCAN single point with independent-particle optics, 2 runs (28 atoms, 54 k-points): 38 s (1 k-point for the optics, 55 empty bands) and 17 min (88 empty bands, k·p interpolation between the k-points) on 4 vCPUs (Intel Xeon).", "Together these used 80 vCPU-minutes."]}}